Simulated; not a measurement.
{"formula": "Zr2Ir3Pt3", "space_group": "Pmmm", "property": "Mössbauer parameters", "of": {"nucleus": "193Ir"}, "method": {"name": "r²SCAN", "program": "dft", "known_error": "These runs use's own PAW data, which differ from the ground state's."}, "notes": ["Spin–orbit coupling is left out, which can move the gradients at and beside Ir and Pt. In our tests it moved some heavy elements' by next to nothing, and Bi's in Bi₂Se₃ by over half.", "The line was fitted to shifts from −2.26 to +0.26 mm/s, so one outside that range may be further off."], "caution": "Some of these results are doubtful; see the notes after them.", "structure": {"cell": {"a": 3.983, "b": 4.028, "c": 7.877}, "sites": [["Zr", "2q", 0, 0, 0.2464], ["Ir", "1b", 0.5, 0, 0], ["Ir", "1d", 0.5, 0, 0.5], ["Ir", "1e", 0, 0.5, 0], ["Pt", "1g", 0, 0.5, 0.5], ["Pt", "2t", 0.5, 0.5, 0.248]], "relaxed_in": "r²SCAN", "starting_structure": "a calculated one from the Alexandria database"}, "values": {"sites": {"Ir1": {"isomer_shift_mm_per_s": 0.33, "quadrupole_splitting_mm_per_s": 0.92, "Vzz_1e21_V_per_m2": 5.52, "asymmetry": 0.71, "Vzz_axis": "along c"}, "Ir2": {"isomer_shift_mm_per_s": 0.03, "quadrupole_splitting_mm_per_s": -0.83, "Vzz_1e21_V_per_m2": -5.35, "asymmetry": 0.17, "Vzz_axis": "along b"}, "Ir3": {"isomer_shift_mm_per_s": 0.27, "quadrupole_splitting_mm_per_s": 0.56, "Vzz_1e21_V_per_m2": 3.61, "asymmetry": 0.14, "Vzz_axis": "along c"}}, "mean_isomer_shift_mm_per_s": 0.21}, "ground_state": {"method": "r²SCAN", "program": "dft", "energy_above_hull_meV_per_atom": 19, "magnetic_order": "none"}, "notes_on_the_results": {"notes": ["The parameters are for atoms at rest. Velocities are for the γ ray of 73 keV. The splitting has the sign of eQVzz, for the ground level's tabulated quadrupole moment Q of +751 mb (Stone, IAEA, INDC(NDS)-0833, 2021). A site's number counts its element's sites in the structure's order.", "At Ir3, a coarser mesh of k-points changes the quadrupole splitting by 0.04 mm/s.", "By Löwdin's projections in the DFT code, Ir1's d orbitals hold 7.98 electrons, and dxy + dx²−y² − (dxz + dyz)/2 − dz² is −0.05, with z along the axis of Vzz; Ir2's d orbitals hold 8.03 electrons, and dxy + dx²−y² − (dxz + dyz)/2 − dz² is +0.08, with z along the axis of Vzz; Ir3's d orbitals hold 7.97 electrons, and dxy + dx²−y² − (dxz + dyz)/2 − dz² is −0.07, with z along the axis of Vzz. These counts move charge from anions to cations, so they compare only between sites with like neighbours, and to about 0.03 electron. A positive imbalance makes Vzz more positive, but uneven p orbitals, which aren't counted, often outweigh it.", "The isomer shift is against Ir metal, from the density at the nucleus by a straight line that is fitted to the measured shifts of 7 sites. So few sites make the known error itself unsure, and five of them are complex ions, which we calculated in salts of our own choice."]}, "run_times": {"this_property": ["r²SCAN single point with electric field gradients (8 atoms, 3,150 k-points): 2.3 min on 4 vCPUs (Intel Xeon).", "r²SCAN single point with electric field gradients on a coarser k-mesh as a check (8 atoms, 1,452 k-points): 1.7 min on 4 vCPUs (Intel Xeon).", "r²SCAN single point (8 atoms, 700 k-points): 31 s on 4 vCPUs (AMD EPYC).", "Together these used 18 vCPU-minutes."]}}